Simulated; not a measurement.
{"formula": "CsAlMo2O8", "space_group": "P-3m1", "property": "Seebeck coefficient against doping and temperature", "of": {"carriers": "electrons"}, "method": {"name": "Boltzmann equation at a constant relaxation time, on r²SCAN's bands with spin–orbit coupling", "program": "The DFT code and BoltzTraP2 26.3.1", "known_error": "In our only tests with gaps over 1 eV in r²SCAN, on three oxides and TiCoSb, whose gaps reach 2.2 eV, it fell short of all 14 measured coefficients, typically by a third. Our checks add no k-points between the lines that a note describes, so a value can occasionally be off by several times what they show, above all where many bands cross near an edge, as in a supercell."}, "notes": ["Each mass is that of one parabolic band with as many electrons and the same conductivity or Seebeck coefficient.", "The values without an axis are for grains of all orientations side by side.", "While one sign of carrier conducts, the coefficient depends on how the relaxation time changes with energy, and not on its length. The second set of values has scattering in proportion to the density of states, which in doped crystals missed measurements by more, nearly always falling short, and sometimes had the wrong sign.", "Doping only moves the Fermi level in the static crystal's bands, which is crude at 10²¹ per cm³. Phonon drag and polarons are left out, and whether the crystal can be so doped or so heated isn't calculated.", "The remaining notes are on the crystal's structure and ground state.", "In a wide-gap oxide of Ti, V, Nb, Ta, Mo or W, the gap in r²SCAN is typically 0 to 15% below the measured edge of absorption, by our tests."], "caution": "Some of these results are doubtful; see the notes after them.", "values": {"net_doping_per_cm3": [1e+18, 1e+19, 1e+20, 1e+21], "seebeck_coefficient_microvolt_per_K": {"300 K": [-748, -550, -354, -170], "600 K": [-814, -616, -417, -220], "900 K": [-838, -640, -441, -242]}, "seebeck_coefficient_with_scattering_by_density_of_states_microvolt_per_K": {"300 K": [-669, -471, -277, -110], "600 K": [-774, -576, -379, -189], "900 K": [-819, -620, -422, -227]}, "seebeck_coefficient_by_axis_microvolt_per_K": {"a": {"300 K": [-766, -568, -371, -186], "600 K": [-826, -627, -429, -230], "900 K": [-846, -647, -448, -248]}, "c": {"300 K": [-716, -518, -321, -134], "600 K": [-783, -584, -386, -189], "900 K": [-815, -617, -418, -220]}}, "conductivity_over_relaxation_time_1e18_per_ohm_m_s": {"300 K": [0.0055, 0.055, 0.54, 4.9], "600 K": [0.0038, 0.038, 0.38, 3.5], "900 K": [0.0028, 0.028, 0.28, 2.7]}, "conductivity_over_relaxation_time_by_axis_1e18_per_ohm_m_s": {"a": {"300 K": [0.0053, 0.053, 0.53, 5.1], "600 K": [0.0041, 0.041, 0.41, 3.9], "900 K": [0.0032, 0.032, 0.32, 3.1]}, "c": {"300 K": [0.0058, 0.058, 0.57, 4.5], "600 K": [0.0031, 0.031, 0.3, 2.7], "900 K": [0.002, 0.02, 0.2, 1.8]}}, "fermi_level_above_the_conduction_band_bottom_eV": {"300 K": [-0.16, -0.1, -0.04, 0.03], "600 K": [-0.38, -0.26, -0.14, -0.02], "900 K": [-0.62, -0.44, -0.26, -0.08]}, "conductivity_mass_in_electron_masses": {"300 K": [5.1, 5.2, 5.2, 5.8], "600 K": [7.4, 7.4, 7.5, 8.0], "900 K": [10, 10, 10, 11]}, "seebeck_mass_in_electron_masses": {"300 K": [7.2, 7.2, 7.2, 7.4], "600 K": [6.0, 6.0, 6.0, 5.7], "900 K": [4.8, 4.8, 4.8, 4.6]}, "highest_power_factor_over_relaxation_time_1e10_W_per_m_K2_s": {"300 K": 14, "600 K": 17, "900 K": 16}, "doping_at_that_power_factor_per_cm3": {"300 K": 1e+21, "600 K": 1e+21, "900 K": 1e+21}, "seebeck_coefficient_at_that_power_factor_microvolt_per_K": {"300 K": -170, "600 K": -220, "900 K": -242}, "gap_of_these_bands_eV": 4.36}, "structure": {"cell": {"a": 5.579, "c": 8.07}, "sites": [["Cs", "1a", 0, 0, 0], ["Al", "1b", 0, 0, 0.5], ["Mo", "2d", "1/3", "2/3", 0.2957], ["O", "2d", "1/3", "2/3", 0.0821], ["O", "6i", 0.1584, 0.8416, 0.3629]], "relaxed_in": "r²SCAN", "starting_structure": "a measured one from the Crystallography Open Database"}, "ground_state": {"method": "r²SCAN", "program": "dft", "energy_above_hull_meV_per_atom": 0, "magnetic_order": "none"}, "notes_on_the_results": {"notes": ["The electrons are so heavy that they may hop rather than move in bands, which the calculation assumes.", "The bands have a gap of 4.36 eV, against a gap of 4.36 eV without spin–orbit coupling.", "Within 0.3 eV of their bottom, the conduction bands have minima at Γ (one valley, shared by 2 bands) and at L (3 valleys, 0.21 eV higher). Valleys with a barrier of under 15 meV between them count as one. Where two bands cross, the interpolation can make the crossing look like a valley.", "The sums count the calculated bands' states within 1.2 eV of the band edges, with BoltzTraP2's limit on the Fermi function's argument (fd._FD_XMAX) set to 60. For the second set, our script finds the mean squared velocity at each energy in bins of 0.005 meV, on up to eight randomly shifted k-meshes.", "BoltzTraP2 interpolated the bands from 117 k-points that symmetry leaves distinct, and misses further points near the edges by about 2 meV. The crystal's lattice planes lie up to 8.1 Å apart, so each k-point near a band edge was put on a line of 20 across the zone, at right angles to those planes. As a check, the sums were repeated with lines of half as many, and with a Fourier series that is smoother from one line to the next, each time with other random shifts. That changes the given tables of Seebeck coefficients and conductivities by 1% or less, with a coefficient's size taken as at least 86 μV/K and at most 500.", "The highest power factor is sought among the dopings of 10¹⁷ to 10²¹ per cm³ that give the coefficient the carriers' own sign, and leave the Fermi level within 0.5 eV of the gap. At 300, 600 and 900 K it is still rising at one of those limits."]}, "run_times": {"this_property": ["r²SCAN+SOC single point with band energies, 2 runs (12 atoms, 48 k-points): 8 s (bands at 31 k-points) and 9 s (bands at 24 k-points) on 16 vCPUs (AMD EPYC).", "r²SCAN+SOC single point with band energies (12 atoms, 48 k-points, bands at 92 k-points): 1.7 min on 4 vCPUs (Intel Xeon).", "BoltzTraP2, band interpolation and Boltzmann transport, 3 runs (12 atoms, 12 bands): from 33 s to 38 s (both of those: 117 irreducible k-points) on 4 vCPUs (Intel Xeon), summing to 1.7 min.", "BoltzTraP2, band interpolation and search for valleys (12 atoms, 12 bands, 31 irreducible k-points): 2 s on 4 vCPUs (Intel Xeon).", "Together these used 18 vCPU-minutes."]}}